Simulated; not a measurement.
{"formula": "SrCa2Ga3", "space_group": "Cmmm", "property": "optical response and colour of a metal", "method": {"name": "r²SCAN", "program": "dft", "known_error": "In our tests on 21 metals, its reflectance near 633 nm missed the measured one by 4 percentage points in the median, but by 19 to 28 in copper, TiN and AuAl₂, and in an earlier test by 38 in VN."}, "notes": ["The spectrum is that of independent particles, without local fields or spin–orbit coupling. The free electrons' damping isn't calculated, but taken as 0.1 eV. The transitions between bands are smeared by 0.1 eV, and their lifetimes, which would smooth peaks and dips, are left out.", "A reflectance is a flat surface's at normal incidence, and the colour is that of its mirror reflection in daylight. They and ε are means over polarisations. The film is free-standing and has that mean ε, and the sunlight is AM1.5G. The sphere is far smaller than the wavelength, and a value for a range is a mean over photon energy. The dip is the lowest clear local minimum from 390 to 750 nm, and its place is only rough.", "The lowest plasmon is taken as the first energy at which ε₁ rises through zero with an ε₂ under 2, or under 5 if that zero is sharp. The strongest peak of energy loss can lie far higher. Over 8 eV ε₁ often grazes zero, so the plasmon can be many eV wide, and another zero could have counted. Its energy hasn't been tested against measurement."], "structure": {"cell": {"a": 5.259, "b": 15.811, "c": 3.741}, "sites": [["Sr", "2a", 0, 0, 0], ["Ca", "4i", 0, 0.3344, 0], ["Ga", "2c", 0.5, 0, 0.5], ["Ga", "4j", 0, 0.1746, 0.5]], "relaxed_in": "r²SCAN", "starting_structure": "a calculated one from the Alexandria database"}, "values": {"unscreened_plasma_energy_of_free_electrons_eV": 5.93, "least_unscreened_plasma_energy_over_polarisations_eV": 5.69, "polarisation_of_plasmon_and_onset": "none, as they are those of the mean ε", "lowest_plasmon_eV": 11.16, "interband_onset_eV": null, "reflectance_percent": {"450 nm": 57, "550 nm": 64, "633 nm": 71, "650 nm": 70}, "permittivity_at_633_nm": {"ε1": -12, "ε2": 12}, "dip_in_reflectance": {"wavelength_nm": 500, "reflectance_percent": 48}, "interband_ε2": {"0.5 eV": 17, "0.75 eV": 15, "1 eV": 15, "1.25 eV": 20, "1.5 eV": 20, "2 eV": 10, "3 eV": 7.7, "5 eV": 4.3}, "plasmonic_quality_−ε1/ε2_at_633_nm": 1.0, "colour_CIELAB": {"L*": 83, "a*": 7, "b*": 7, "C*": 10}, "sunlight_absorbed_by_an_opaque_piece_percent": 31, "daylight_through_a_10_nm_film_percent": 41, "width_of_hyperbolic_range_eV": 0.0, "absorption_of_a_small_sphere_in_water_um2_per_um3": {"400 to 700 nm": 25, "700 to 1350 nm": 5.5}, "mean_interband_ε2_from_800_to_2500_nm": 17}, "ground_state": {"method": "r²SCAN", "program": "dft", "energy_above_hull_meV_per_atom": 91, "magnetic_order": "none"}, "notes_on_the_results": {"notes": ["The free electrons' plasma energy is 5.93 eV (5.7 along a, 6.0 along b and 6.1 along c). With the transitions between bands, the lowest plasmon lies at 11.16 eV, where the mean ε₁ rises through zero and ε₂, with the free electrons' part, is 0.30.", "Up to 8 eV, the mean ε₂ of the transitions between bands has local peaks of 21 at 1.4 eV, 11 at 2.7 eV and 4.9 at 5.4 eV. It is already over 1 at 0.3 eV, the lowest energy that is looked at, so no onset is given. A clear window, in which it stays under 1 just above the plasmon, is looked for only where the plasmon lies under 5 eV.", "Between 0.5 and 5 eV, a small sphere of it in water absorbs with its most prominent peak at 2.39 eV, where its cross-section for each volume is 35 μm² per μm³ and ε is −4.1 + 6.8i for the polarisation that absorbs most. By 5 eV that cross-section has risen further, to 93. The sphere's plasmon needs ε₁ near −3.5 and a small ε₂."]}, "run_times": {"this_property": ["r²SCAN single point with independent-particle optics (6 atoms, 384 k-points, 192-point k-mesh for the optics, 95 bands, k·p interpolation between the k-points): 53 s on 4 vCPUs (AMD EPYC)."]}}